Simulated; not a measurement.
{"material": "CoGa on InP(110)", "family": "semiconductors under one contact", "design": {"semiconductor": "InP", "face": "(110)", "contact": "CoGa"}, "name": "CoGa on InP(110)", "semiconductor": "InP", "semiconductor_face": "(110)", "contact": "CoGa", "contact_structure": "CsCl type", "contact_space_group": "Pm-3m", "spin": "parallel moments", "terminating_element": null, "segregated_element": null, "method": "Periodic cells of alternating semiconductor and contact, each with two interfaces and its own orientation of the contact, which takes the strain. The learned potential PET-MAD chose each cell's endings and arrangement. Our DFT code then relaxed all but the semiconductor's middle in r²SCAN (PAW, 480 eV). A barrier joins r²SCAN's Fermi level to the bulk's HSE06 band edges through the electrostatic potential in that middle, with spin–orbit coupling in the valence edge. It and the interface energy are means of the cell's two interfaces. The interface energy is against the bulk semiconductor and the strained contact, whose strain energy is the learned potential's, at the chemical potentials given, which are in the middle of any range that is left free, and against the pure element for any added atoms. That with no reservoir has each cell at the potentials that favour it least, of those that the two crystals allow. A relaxation has settled once its forces are under 0.12 eV/Å and the next step promises under 0.03 eV, or once they are under 0.35 eV/Å and two steps have gained under 0.03 eV.", "check_against_measurements": {"summary": "The calculated electron barriers were compared with 84 published values, for cleanly laid metals and a few silicides on 16 semiconductors, and their difference between two semiconductors under one contact was 0.42 eV off (root mean square), or 0.38 eV without two partly finished cases. Diamond, SiC, GaN and ZnO were then set aside, as their barriers had been 0.6 to 1.2 eV off in separate checks of changing the contact, and on the other eleven it was 0.30 eV off, against 0.58 eV for predicting none, with barriers that were 0.16 eV too low on average, and nearly 0.4 eV on ZnS, ZnTe and CdTe. The difference between two contacts on one III–V crystal was worse than predicting none, and so was that between two nitrides or other such compounds on Si or Ge. On Ge, counting a later comparison, six of the seven contacts that were calculated under 0.35 eV measure 0.49 to 0.60. The ordered alloys, InAs, GaSb, AlSb, AlP, BP, BAs, BeTe, CdSe, the polar faces of CdS, compound contacts on any of these but Si and Ge, hole barriers, interface energies and the effect of changing the face are unchecked.", "properties": {"electron barrier": {"bar": "missed, with an error in a change of 0.42 eV, against a bar of 0.40 and 1.50 for predicting no change, once two partly finished cases are counted", "least_change_taken_as_resolved": "0.45 eV"}}, "failed": {"a barrier's change between two contacts on one III–V crystal": "an error in a change of 0.22 eV, against a bar of 0.40 and 0.17 for predicting no change", "a barrier's change between two nitrides or other such compounds on Si or Ge": "an error in a change of 0.36 eV, against a bar of 0.40 and 0.26 for predicting no change"}}, "notes": ["every interface is clean and at 0 K; the search lets the outer 3 to 4 Å of each crystal mix, which for a reactive metal can take up most or all of the contact, as that may be only 11 Å thick", "the search is short and can miss the lowest arrangement, and the barriers have no image lowering or band bending", "the k-mesh is shifted to leave out the zone's centre, so states at a band's very edge aren't sampled; a negative barrier means that the Fermi level lies in the band, and its size is rough", "VASP supplied the band edges' small steps from the k-mesh to the true extrema, and the spin–orbit shift", "the learned potential has no spin; in r²SCAN the moments were set parallel and no other order was tried, though the real crystal may be antiferromagnetic or nonmagnetic"], "electron_barrier_eV": 0.26, "hole_barrier_eV": 1.07, "hse06_band_gap_eV": 1.34, "interface_energy_J_per_m2": 0.95, "interface_energy_with_no_reservoir_J_per_m2": 1.08, "values_are": "means over the cells", "cells_without_a_result": 2, "barrier_standard_error_eV": 0.1, "barrier_standard_error_is": "from the 0.14 eV by which such a contact's cells usually scatter", "chemical_potentials_against_the_elements_eV": {"In": -0.38, "P": -0.38, "Co": -0.18, "Ga": -0.18}, "cells": [{"contact_face": "(100)", "contact_strains_percent": [3.5, -2.4], "area_angstrom2": 98.6, "formula": "Co60Ga51In56P57", "electron_barrier_eV": 0.35, "hole_barrier_eV": 0.99, "interface_energy_J_per_m2": 0.99, "rough_electron_barriers_at_the_semiconductors_upper_and_lower_faces_from_the_field_in_its_middle_eV": [0.42, 0.28], "k_mesh": [4, 2, 1], "largest_force_eV_per_angstrom": 0.084, "relaxation_settled": true, "thickest_mixed_layer_angstrom": 0.7, "contact_atoms": 111, "contact_atoms_over_3.6_angstrom_from_the_semiconductors": 67, "structure_from_the_learned_potential": {"lattice_angstrom": [[8.349, 0.0, 0.0], [0.0, 11.807, 0.0], [-2.081, -0.928, 42.166]], "species": ["Co", "Co", "Co", "Co", "Co", "Co", "Co", "Co", "Co", "Co", "Co", "Co", "Ga", "Ga", "Ga", "Ga", "Ga", "Ga", "Ga", "Ga", "Ga", "Ga", "Ga", "Ga", "Co", "Co", "Co", "Co", "Co", "Co", "Co", "Co", "Co", "Co", "Co", "Co", "P", "P", "P", "P", "P", "Ga", "In", "In", "In", "In", "P", "In", "In", "P", "P", "In", "In", "P", "In", "In", "P", "P", "P", "P", "In", "In", "P", "P", "In", "In", "P", "P", "In", "In", "In", "In", "In", "In", "P", "P", "P", "P", "In", "In", "In", "In", "P", "P", "P", "P", "In", "In", "In", "In", "P", "P", "P", "P", "In", "In", "In", "In", "P", "P", "P", "P", "In", "In", "In", "In", "P", "P", "P", "P", "In", "In", "In", "In", "P", "P", "P", "P", "P", "In", "In", "P", "In", "In", "P", "P", "In", "In", "P", "P", "P", "P", "In", "In", "In", "In", "P", "P", "P", "P", "In", "In", "In", "In", "In", "In", "Ga", "Ga", "P", "P", "P", "P", "Co", "Co", "Co", "Co", "Co", "Co", "Co", "Co", "Co", "Co", "Co", "Co", "Ga", "Ga", "Ga", "Ga", "Ga", "Ga", "Ga", "Ga", "Ga", "Ga", "Ga", "Ga", "Co", "Co", "Co", "Co", "Co", "Co", "Co", "Co", "Co", "Co", "Co", "Co", "Ga", "Ga", "Ga", "Ga", "Ga", "Ga", "Ga", "Ga", "Ga", "Ga", "Ga", "Ga", "Co", "Co", "Co", "Co", "Co", "Co", "Co", "Co", "Co", "Co", "Co", "Co", "Ga", "Ga", "Ga", "Ga", "Ga", "Ga", "Ga", "Ga", "Ga", "Ga", "Ga", "Ga"], "cartesian_positions_angstrom": [[6.233, 7.439, -18.294], [2.058, 7.439, -18.289], [4.141, 5.423, -18.282], [8.323, 5.423, -18.281], [2.058, 11.359, -18.242], [4.143, 9.417, -18.23], [8.331, 9.416, -18.23], [2.058, 3.412, -18.225], [6.234, 3.403, -18.218], [4.139, 1.494, -18.21], [8.325, 1.494, -18.21], [6.233, 11.374, -18.204], [6.229, 5.397, -16.986], [2.055, 5.386, -16.973], [4.136, 7.458, -16.8], [8.318, 7.458, -16.8], [8.341, 11.39, -16.782], [4.129, 11.389, -16.782], [6.245, 9.442, -16.765], [2.062, 1.452, -16.757], [2.071, 9.457, -16.744], [4.14, 3.408, -16.731], [8.327, 3.403, -16.726], [6.233, 1.471, -16.699], [6.221, 7.32, -15.635], [2.048, 7.316, -15.62], [8.332, 5.442, -15.484], [4.117, 5.443, -15.481], [6.233, 3.536, -15.359], [4.173, 9.499, -15.334], [8.35, 9.5, -15.334], [2.066, 3.455, -15.259], [6.265, 11.375, -15.096], [4.055, 1.415, -15.018], [0.125, 1.41, -15.013], [2.099, 11.409, -14.926], [6.229, 5.565, -14.456], [2.053, 5.55, -14.445], [4.246, 11.205, -13.983], [8.276, 11.204, -13.983], [2.086, 1.643, -13.956], [6.256, 1.661, -13.781], [6.263, 8.857, -13.668], [2.086, 8.886, -13.66], [8.281, 3.698, -13.413], [4.203, 3.7, -13.408], [2.09, 1.466, -11.664], [8.361, 5.877, -11.552], [4.192, 5.881, -11.55], [2.1, 7.439, -11.506], [6.277, 7.451, -11.494], [4.174, 11.756, -11.439], [8.355, 11.755, -11.44], [6.266, 1.403, -11.417], [2.097, 3.015, -9.485], [6.271, 3.006, -9.402], [8.357, 4.478, -9.379], [4.188, 4.479, -9.379], [4.162, 10.293, -9.376], [0.024, 10.294, -9.376], [6.267, 8.844, -9.376], [2.092, 8.808, -9.372], [2.092, 1.502, -7.382], [6.266, 1.484, -7.332], [4.172, 11.822, -7.306], [8.358, 11.822, -7.307], [6.266, 7.374, -7.295], [2.091, 7.365, -7.282], [8.352, 5.907, -7.279], [4.176, 5.908, -7.279], [2.087, 2.952, -5.218], [2.087, 8.855, -5.218], [6.262, 2.952, -5.218], [6.262, 8.855, -5.218], [0.0, 10.331, -5.218], [0.0, 4.428, -5.218], [4.174, 10.331, -5.218], [4.174, 4.428, -5.218], [4.174, 5.904, -3.131], [4.174, 0.0, -3.131], [0.0, 5.904, -3.131], [0.0, 0.0, -3.131], [2.087, 1.476, -3.131], [2.087, 7.38, -3.131], [6.262, 1.476, -3.131], [6.262, 7.38, -3.131], [6.262, 8.855, -1.044], [6.262, 2.952, -1.044], [2.087, 8.855, -1.044], [2.087, 2.952, -1.044], [4.174, 4.428, -1.044], [4.174, 10.331, -1.044], [0.0, 4.428, -1.044], [0.0, 10.331, -1.044], [0.0, 0.0, 1.044], [0.0, 5.904, 1.044], [4.174, 0.0, 1.044], [4.174, 5.904, 1.044], [6.262, 7.38, 1.044], [6.262, 1.476, 1.044], [2.087, 7.38, 1.044], [2.087, 1.476, 1.044], [2.087, 2.952, 3.131], [2.087, 8.855, 3.131], [6.262, 2.952, 3.131], [6.262, 8.855, 3.131], [0.0, 10.331, 3.131], [0.0, 4.428, 3.131], [4.174, 10.331, 3.131], [4.174, 4.428, 3.131], [4.174, 5.904, 5.218], [4.174, 0.0, 5.218], [0.0, 5.904, 5.218], [0.0, 0.0, 5.218], [2.087, 1.476, 5.218], [2.087, 7.38, 5.218], [6.262, 1.476, 5.218], [6.262, 7.38, 5.218], [4.168, 10.317, 7.286], [2.079, 8.858, 7.287], [6.253, 8.858, 7.287], [8.342, 10.317, 7.286], [2.08, 2.959, 7.317], [6.255, 2.959, 7.317], [8.343, 4.441, 7.341], [4.169, 4.441, 7.341], [8.338, 11.761, 9.38], [4.163, 11.761, 9.38], [2.076, 1.416, 9.378], [6.251, 1.416, 9.377], [6.25, 7.435, 9.387], [2.076, 7.435, 9.387], [4.161, 5.961, 9.422], [8.335, 5.961, 9.422], [2.067, 2.893, 11.436], [6.241, 2.892, 11.436], [8.33, 4.358, 11.447], [4.156, 4.358, 11.447], [4.163, 10.395, 11.516], [8.337, 10.395, 11.516], [6.248, 8.817, 11.585], [2.074, 8.817, 11.584], [6.238, 6.662, 13.481], [2.063, 6.662, 13.481], [4.155, 0.044, 13.667], [8.33, 0.044, 13.667], [8.327, 4.652, 13.806], [4.152, 4.652, 13.806], [2.066, 2.448, 14.034], [6.241, 2.448, 14.034], [4.145, 8.558, 14.486], [8.32, 8.558, 14.485], [8.331, 2.535, 15.09], [4.157, 2.535, 15.091], [6.241, 4.411, 15.18], [2.066, 4.411, 15.18], [2.072, 0.691, 15.338], [6.245, 0.691, 15.338], [8.326, 6.538, 15.386], [4.151, 6.538, 15.387], [6.234, 8.456, 15.516], [2.06, 8.456, 15.516], [4.144, 10.325, 15.65], [8.318, 10.325, 15.649], [8.326, 4.464, 16.727], [4.152, 4.464, 16.728], [2.064, 6.425, 16.778], [6.238, 6.425, 16.778], [8.328, 0.639, 16.775], [4.154, 0.64, 16.776], [2.06, 10.468, 16.826], [6.234, 10.468, 16.826], [6.238, 2.564, 16.826], [2.064, 2.564, 16.826], [8.323, 8.405, 17.02], [4.149, 8.405, 17.022], [2.065, 4.498, 18.231], [6.238, 4.498, 18.231], [4.151, 2.559, 18.247], [8.326, 2.559, 18.243], [4.151, 6.416, 18.266], [8.326, 6.416, 18.265], [2.066, 0.61, 18.26], [6.239, 0.61, 18.26], [6.237, 8.433, 18.319], [2.064, 8.433, 18.319], [4.151, 10.449, 18.319], [8.326, 10.449, 18.315], [6.238, 2.553, 19.68], [2.064, 2.553, 19.68], [8.326, 4.495, 19.674], [6.238, 6.458, 19.676], [4.151, 4.495, 19.677], [2.064, 6.458, 19.676], [8.326, 8.439, 19.708], [6.238, 10.431, 19.675], [4.151, 8.44, 19.711], [2.064, 10.431, 19.675], [8.326, 0.6, 19.668], [4.152, 0.599, 19.672], [6.239, 4.502, 21.096], [2.064, 4.502, 21.096], [8.326, 6.473, 21.093], [6.238, 8.452, 21.105], [4.152, 6.475, 21.096], [2.066, 8.452, 21.105], [8.327, 10.428, 21.087], [6.239, 0.584, 21.09], [4.152, 10.429, 21.1], [2.066, 0.584, 21.09], [8.327, 2.538, 21.1], [4.152, 2.535, 21.107], [6.239, 2.524, 22.528], [2.066, 2.524, 22.528], [8.325, 4.501, 22.494], [6.239, 6.492, 22.52], [4.151, 4.498, 22.495], [2.063, 6.493, 22.52], [8.328, 8.467, 22.516], [6.236, 10.429, 22.51], [4.154, 8.476, 22.528], [2.068, 10.429, 22.51], [8.326, 0.568, 22.505], [4.152, 0.566, 22.521]]}, "structure_relaxed_in_r2scan": {"lattice_angstrom": [[8.349, 0.0, 0.0], [0.0, 11.807, 0.0], [-2.089, -0.937, 42.178]], "species": ["Co", "Co", "Co", "Co", "Co", "Co", "Co", "Co", "Co", "Co", "Co", "Co", "Ga", "Ga", "Ga", "Ga", "Ga", "Ga", "Ga", "Ga", "Ga", "Ga", "Ga", "Ga", "Co", "Co", "Co", "Co", "Co", "Co", "Co", "Co", "Co", "Co", "Co", "Co", "P", "P", "P", "P", "P", "Ga", "In", "In", "In", "In", "P", "In", "In", "P", "P", "In", "In", "P", "In", "In", "P", "P", "P", "P", "In", "In", "P", "P", "In", "In", "P", "P", "In", "In", "In", "In", "In", "In", "P", "P", "P", "P", "In", "In", "In", "In", "P", "P", "P", "P", "In", "In", "In", "In", "P", "P", "P", "P", "In", "In", "In", "In", "P", "P", "P", "P", "In", "In", "In", "In", "P", "P", "P", "P", "In", "In", "In", "In", "P", "P", "P", "P", "P", "In", "In", "P", "In", "In", "P", "P", "In", "In", "P", "P", "P", "P", "In", "In", "In", "In", "P", "P", "P", "P", "In", "In", "In", "In", "In", "In", "Ga", "Ga", "P", "P", "P", "P", "Co", "Co", "Co", "Co", "Co", "Co", "Co", "Co", "Co", "Co", "Co", "Co", "Ga", "Ga", "Ga", "Ga", "Ga", "Ga", "Ga", "Ga", "Ga", "Ga", "Ga", "Ga", "Co", "Co", "Co", "Co", "Co", "Co", "Co", "Co", "Co", "Co", "Co", "Co", "Ga", "Ga", "Ga", "Ga", "Ga", "Ga", "Ga", "Ga", "Ga", "Ga", "Ga", "Ga", "Co", "Co", "Co", "Co", "Co", "Co", "Co", "Co", "Co", "Co", "Co", "Co", "Ga", "Ga", "Ga", "Ga", "Ga", "Ga", "Ga", "Ga", "Ga", "Ga", "Ga", "Ga"], "cartesian_positions_angstrom": [[6.241, 7.439, -18.302], [2.067, 7.47, -18.292], [4.152, 5.441, -18.277], [8.33, 5.442, -18.278], [2.067, 11.383, -18.228], [4.15, 9.43, -18.228], [8.337, 9.43, -18.228], [2.067, 3.429, -18.232], [6.241, 3.387, -18.221], [4.146, 1.492, -18.186], [8.337, 1.492, -18.186], [6.242, 11.367, -18.201], [6.241, 5.372, -16.984], [2.067, 5.392, -16.975], [4.141, 7.462, -16.811], [8.34, 7.462, -16.812], [8.328, 11.391, -16.754], [4.157, 11.391, -16.753], [6.245, 9.451, -16.765], [2.068, 1.485, -16.746], [2.071, 9.464, -16.755], [4.152, 3.431, -16.716], [8.336, 3.433, -16.717], [6.243, 1.476, -16.683], [6.241, 7.343, -15.665], [2.066, 7.334, -15.618], [8.329, 5.496, -15.444], [4.159, 5.493, -15.445], [6.251, 3.505, -15.293], [4.131, 9.455, -15.341], [8.365, 9.454, -15.341], [2.075, 3.444, -15.214], [6.249, 11.352, -15.066], [4.053, 1.431, -15.027], [0.089, 1.432, -15.029], [2.07, 11.426, -14.94], [6.242, 5.571, -14.496], [2.067, 5.536, -14.489], [4.235, 11.19, -13.996], [8.266, 11.188, -13.996], [2.073, 1.62, -13.978], [6.248, 1.623, -13.773], [6.253, 8.861, -13.694], [2.078, 8.895, -13.668], [8.287, 3.668, -13.419], [4.206, 3.666, -13.418], [2.081, 1.446, -11.647], [8.35, 5.883, -11.573], [4.173, 5.884, -11.573], [2.087, 7.445, -11.511], [6.262, 7.449, -11.514], [4.151, 11.742, -11.431], [8.36, 11.742, -11.432], [6.256, 1.37, -11.412], [2.089, 3.014, -9.482], [6.263, 3.004, -9.419], [8.348, 4.481, -9.399], [4.178, 4.481, -9.399], [4.157, 10.276, -9.364], [0.018, 10.277, -9.365], [6.262, 8.828, -9.381], [2.088, 8.793, -9.361], [2.089, 1.505, -7.375], [6.263, 1.493, -7.334], [4.172, 11.821, -7.312], [8.354, 11.821, -7.312], [6.262, 7.37, -7.29], [2.088, 7.355, -7.272], [8.348, 5.9, -7.287], [4.176, 5.9, -7.287], [2.087, 2.952, -5.218], [2.087, 8.855, -5.218], [6.262, 2.952, -5.218], [6.262, 8.855, -5.218], [0.0, 10.331, -5.218], [0.0, 4.428, -5.218], [4.174, 10.331, -5.218], [4.174, 4.428, -5.218], [4.174, 5.904, -3.131], [4.174, 0.0, -3.131], [0.0, 5.904, -3.131], [0.0, 0.0, -3.131], [2.087, 1.476, -3.131], [2.087, 7.38, -3.131], [6.262, 1.476, -3.131], [6.262, 7.38, -3.131], [6.262, 8.855, -1.044], [6.262, 2.952, -1.044], [2.087, 8.855, -1.044], [2.087, 2.952, -1.044], [4.174, 4.428, -1.044], [4.174, 10.331, -1.044], [0.0, 4.428, -1.044], [0.0, 10.331, -1.044], [0.0, 0.0, 1.044], [0.0, 5.904, 1.044], [4.174, 0.0, 1.044], [4.174, 5.904, 1.044], [6.262, 7.38, 1.044], [6.262, 1.476, 1.044], [2.087, 7.38, 1.044], [2.087, 1.476, 1.044], [2.087, 2.952, 3.131], [2.087, 8.855, 3.131], [6.262, 2.952, 3.131], [6.262, 8.855, 3.131], [0.0, 10.331, 3.131], [0.0, 4.428, 3.131], [4.174, 10.331, 3.131], [4.174, 4.428, 3.131], [4.174, 5.904, 5.218], [4.174, 0.0, 5.218], [0.0, 5.904, 5.218], [0.0, 0.0, 5.218], [2.087, 1.476, 5.218], [2.087, 7.38, 5.218], [6.262, 1.476, 5.218], [6.262, 7.38, 5.218], [4.169, 10.316, 7.28], [2.081, 8.854, 7.294], [6.256, 8.854, 7.294], [8.343, 10.316, 7.28], [2.082, 2.965, 7.321], [6.256, 2.965, 7.321], [8.344, 4.453, 7.346], [4.169, 4.453, 7.346], [8.34, 11.758, 9.377], [4.165, 11.759, 9.377], [2.078, 1.415, 9.371], [6.252, 1.415, 9.371], [6.252, 7.446, 9.408], [2.078, 7.446, 9.408], [4.165, 5.97, 9.436], [8.339, 5.97, 9.436], [2.072, 2.894, 11.435], [6.246, 2.894, 11.435], [8.333, 4.36, 11.461], [4.159, 4.36, 11.462], [4.163, 10.407, 11.525], [8.337, 10.406, 11.525], [6.249, 8.83, 11.605], [2.076, 8.83, 11.605], [6.241, 6.655, 13.51], [2.067, 6.655, 13.51], [4.159, 0.055, 13.685], [8.334, 0.056, 13.684], [8.33, 4.638, 13.828], [4.156, 4.638, 13.829], [2.069, 2.436, 14.056], [6.245, 2.436, 14.056], [4.153, 8.557, 14.502], [8.327, 8.558, 14.507], [8.331, 2.518, 15.091], [4.156, 2.516, 15.09], [6.244, 4.436, 15.2], [2.068, 4.436, 15.2], [2.069, 0.638, 15.348], [6.246, 0.638, 15.348], [8.328, 6.536, 15.381], [4.154, 6.536, 15.381], [6.241, 8.507, 15.496], [2.064, 8.507, 15.496], [4.152, 10.336, 15.66], [8.326, 10.339, 15.657], [8.329, 4.472, 16.716], [4.154, 4.472, 16.717], [2.067, 6.444, 16.759], [6.24, 6.444, 16.759], [8.33, 0.646, 16.775], [4.156, 0.644, 16.775], [2.065, 10.466, 16.833], [6.24, 10.466, 16.833], [6.241, 2.56, 16.794], [2.068, 2.56, 16.794], [8.327, 8.403, 17.018], [4.153, 8.399, 17.016], [2.067, 4.502, 18.205], [6.241, 4.502, 18.205], [4.154, 2.566, 18.223], [8.328, 2.568, 18.221], [4.153, 6.414, 18.264], [8.328, 6.417, 18.256], [2.069, 0.614, 18.24], [6.24, 0.614, 18.24], [6.239, 8.432, 18.311], [2.067, 8.432, 18.31], [4.153, 10.446, 18.308], [8.328, 10.451, 18.31], [6.241, 2.554, 19.663], [2.066, 2.554, 19.663], [8.328, 4.494, 19.664], [6.24, 6.461, 19.669], [4.153, 4.49, 19.67], [2.067, 6.461, 19.669], [8.328, 8.444, 19.708], [6.241, 10.433, 19.668], [4.153, 8.44, 19.71], [2.066, 10.432, 19.668], [8.328, 0.603, 19.658], [4.154, 0.598, 19.658], [6.239, 4.506, 21.086], [2.067, 4.506, 21.086], [8.327, 6.474, 21.081], [6.243, 8.457, 21.104], [4.153, 6.472, 21.1], [2.065, 8.457, 21.104], [8.328, 10.432, 21.095], [6.246, 0.583, 21.078], [4.154, 10.43, 21.089], [2.062, 0.582, 21.078], [8.328, 2.54, 21.081], [4.153, 2.524, 21.084], [6.237, 2.523, 22.531], [2.069, 2.523, 22.532], [8.327, 4.5, 22.488], [6.249, 6.491, 22.512], [4.153, 4.474, 22.486], [2.056, 6.491, 22.512], [8.329, 8.475, 22.508], [6.232, 10.436, 22.511], [4.154, 8.477, 22.521], [2.076, 10.436, 22.511], [8.328, 0.581, 22.502], [4.153, 0.558, 22.52]]}}, {"contact_face": "(210)", "contact_strains_percent": [3.5, -1.8], "area_angstrom2": 73.9, "formula": "Co38Ga39In39P41", "electron_barrier_eV": 0.18, "hole_barrier_eV": 1.15, "interface_energy_J_per_m2": 0.91, "k_mesh": [4, 2, 1], "largest_force_eV_per_angstrom": 0.092, "relaxation_settled": true, "thickest_mixed_layer_angstrom": 0.0, "contact_atoms": 77, "contact_atoms_over_3.6_angstrom_from_the_semiconductors": 49, "structure_from_the_learned_potential": {"lattice_angstrom": [[0.0, 5.904, 0.0], [-12.523, 0.0, 0.0], [4.809, 0.319, 39.862]], "species": ["Ga", "Ga", "Ga", "Ga", "Co", "Co", "Co", "Co", "Ga", "Ga", "Ga", "Ga", "Co", "Co", "Co", "Co", "Ga", "Ga", "Ga", "Ga", "Co", "Co", "P", "P", "P", "In", "P", "P", "In", "In", "In", "P", "In", "P", "P", "In", "P", "In", "P", "In", "P", "In", "In", "In", "In", "P", "P", "P", "In", "In", "In", "P", "P", "P", "In", "In", "In", "P", "P", "P", "In", "In", "In", "P", "P", "P", "In", "In", "In", "P", "P", "P", "In", "In", "In", "P", "P", "P", "P", "P", "In", "In", "In", "P", "In", "In", "P", "In", "P", "P", "P", "P", "In", "P", "In", "In", "P", "In", "In", "P", "P", "In", "Ga", "Ga", "Ga", "Co", "Co", "Co", "Co", "Ga", "Ga", "Ga", "Ga", "Co", "Co", "Co", "Co", "Ga", "Ga", "Ga", "Ga", "Co", "Co", "Co", "Co", "Ga", "Ga", "Ga", "Ga", "Co", "Co", "Co", "Co", "Ga", "Ga", "Ga", "Ga", "Co", "Co", "Co", "Co", "Ga", "Ga", "Ga", "Ga", "Co", "Co", "Co", "Co", "Ga", "Ga", "Ga", "Ga", "Co", "Co", "Co", "Co"], "cartesian_positions_angstrom": [[-6.885, 1.965, -16.147], [-0.632, 1.963, -16.144], [-6.879, 4.937, -16.133], [-0.625, 4.9, -16.114], [-8.782, 3.464, -15.565], [-8.747, 0.518, -15.565], [-2.489, 0.464, -15.544], [-2.519, 3.433, -15.498], [-10.634, 1.912, -14.904], [-4.359, 1.907, -14.901], [-4.423, 5.008, -14.855], [-10.687, 4.988, -14.852], [-6.249, 3.37, -14.241], [-12.517, 3.359, -14.224], [-0.086, 0.543, -14.159], [-6.324, 0.744, -13.977], [-8.161, 4.914, -13.742], [-1.973, 1.921, -13.611], [-1.979, 4.854, -13.601], [-8.26, 2.025, -13.604], [-10.05, 3.484, -13.101], [-4.029, 3.441, -13.03], [-5.87, 4.926, -12.682], [-11.923, 1.932, -12.558], [-5.772, 2.214, -12.412], [-12.149, 4.853, -12.052], [-3.037, 2.018, -11.56], [-9.971, 1.954, -11.508], [-9.255, 5.368, -11.38], [-3.636, 5.471, -11.348], [-6.232, 3.016, -9.75], [0.003, 4.381, -9.512], [-2.089, 2.906, -9.352], [-8.339, 4.42, -9.263], [-4.142, 4.409, -9.156], [-10.422, 2.93, -9.175], [-6.267, 1.611, -7.45], [-0.016, 5.839, -7.351], [-2.064, 1.431, -7.296], [-8.252, 0.05, -7.253], [-10.438, 1.369, -7.23], [-4.243, 0.096, -7.222], [-10.436, 2.952, -5.218], [-6.262, 2.952, -5.218], [-2.087, 2.952, -5.218], [0.0, 4.428, -5.218], [-8.349, 4.428, -5.218], [-4.174, 4.428, -5.218], [-8.349, 0.0, -3.131], [-4.174, 0.0, -3.131], [0.0, 0.0, -3.131], [-10.436, 1.476, -3.131], [-6.262, 1.476, -3.131], [-2.087, 1.476, -3.131], [-6.262, 2.952, -1.044], [-2.087, 2.952, -1.044], [-10.436, 2.952, -1.044], [-8.349, 4.428, -1.044], [-4.174, 4.428, -1.044], [0.0, 4.428, -1.044], [-4.174, 0.0, 1.044], [0.0, 0.0, 1.044], [-8.349, 0.0, 1.044], [-6.262, 1.476, 1.044], [-2.087, 1.476, 1.044], [-10.436, 1.476, 1.044], [-2.087, 2.952, 3.131], [-10.436, 2.952, 3.131], [-6.262, 2.952, 3.131], [-4.174, 4.428, 3.131], [0.0, 4.428, 3.131], [-8.349, 4.428, 3.131], [0.0, 0.0, 5.218], [-8.349, 0.0, 5.218], [-4.174, 0.0, 5.218], [-2.087, 1.476, 5.218], [-10.436, 1.476, 5.218], [-6.262, 1.476, 5.218], [-0.01, 4.378, 7.258], [-8.341, 4.422, 7.296], [-10.43, 2.945, 7.302], [-2.11, 2.943, 7.301], [-6.267, 2.945, 7.328], [-4.19, 4.438, 7.328], [-12.519, 5.798, 9.347], [-8.318, 0.012, 9.355], [-10.454, 1.385, 9.346], [-4.255, 0.079, 9.366], [-2.073, 1.4, 9.371], [-6.298, 1.582, 9.52], [-4.198, 4.445, 11.385], [-12.467, 4.246, 11.392], [-2.128, 2.885, 11.407], [-8.407, 4.495, 11.424], [-10.334, 2.782, 11.438], [-6.314, 2.964, 11.768], [-12.182, 5.798, 12.893], [-9.667, 5.409, 13.473], [-3.535, 5.36, 13.603], [-2.628, 2.263, 13.84], [-9.711, 2.336, 14.015], [-6.852, 2.25, 14.445], [-0.752, 5.192, 14.906], [-0.619, 2.245, 14.974], [-7.107, 5.232, 15.038], [-2.707, 3.724, 15.534], [-8.96, 3.75, 15.538], [-8.941, 0.869, 15.541], [-2.699, 0.823, 15.566], [-10.881, 2.284, 16.168], [-4.581, 2.293, 16.172], [-4.598, 5.226, 16.167], [-10.814, 5.235, 16.194], [-6.442, 0.84, 16.815], [-6.446, 3.746, 16.822], [-0.182, 3.782, 16.835], [-0.182, 0.771, 16.84], [-8.317, 2.296, 17.435], [-2.072, 5.23, 17.447], [-2.057, 2.285, 17.453], [-8.336, 5.245, 17.46], [-10.204, 0.826, 18.076], [-3.945, 0.802, 18.069], [-10.207, 3.748, 18.082], [-3.944, 3.767, 18.077], [-12.093, 2.283, 18.712], [-5.826, 2.288, 18.704], [-12.084, 5.234, 18.719], [-5.835, 5.24, 18.686], [-7.706, 0.811, 19.339], [-1.444, 0.807, 19.346], [-7.709, 3.762, 19.345], [-1.447, 3.759, 19.348], [-9.584, 2.283, 19.957], [-3.326, 2.284, 19.947], [-9.588, 5.238, 19.952], [-3.326, 5.24, 19.951], [-5.206, 0.807, 20.573], [-11.462, 0.809, 20.587], [-5.206, 3.767, 20.57], [-11.462, 3.758, 20.588], [-7.086, 2.284, 21.212], [-0.822, 2.289, 21.218], [-7.088, 5.236, 21.212], [-0.822, 5.233, 21.211], [-2.692, 0.812, 21.82], [-8.961, 0.8, 21.828], [-2.714, 3.763, 21.824], [-8.97, 3.76, 21.837], [-4.586, 2.291, 22.438], [-10.843, 2.286, 22.465], [-4.587, 5.246, 22.454], [-10.842, 5.223, 22.467], [-0.2, 0.798, 23.087], [-6.471, 0.8, 23.09], [-0.218, 3.774, 23.09], [-6.472, 3.763, 23.071]]}, "structure_relaxed_in_r2scan": {"lattice_angstrom": [[0.0, 5.904, 0.0], [-12.523, 0.0, 0.0], [4.824, 0.348, 39.971]], "species": ["Ga", "Ga", "Ga", "Ga", "Co", "Co", "Co", "Co", "Ga", "Ga", "Ga", "Ga", "Co", "Co", "Co", "Co", "Ga", "Ga", "Ga", "Ga", "Co", "Co", "P", "P", "P", "In", "P", "P", "In", "In", "In", "P", "In", "P", "P", "In", "P", "In", "P", "In", "P", "In", "In", "In", "In", "P", "P", "P", "In", "In", "In", "P", "P", "P", "In", "In", "In", "P", "P", "P", "In", "In", "In", "P", "P", "P", "In", "In", "In", "P", "P", "P", "In", "In", "In", "P", "P", "P", "P", "P", "In", "In", "In", "P", "In", "In", "P", "In", "P", "P", "P", "P", "In", "P", "In", "In", "P", "In", "In", "P", "P", "In", "Ga", "Ga", "Ga", "Co", "Co", "Co", "Co", "Ga", "Ga", "Ga", "Ga", "Co", "Co", "Co", "Co", "Ga", "Ga", "Ga", "Ga", "Co", "Co", "Co", "Co", "Ga", "Ga", "Ga", "Ga", "Co", "Co", "Co", "Co", "Ga", "Ga", "Ga", "Ga", "Co", "Co", "Co", "Co", "Ga", "Ga", "Ga", "Ga", "Co", "Co", "Co", "Co", "Ga", "Ga", "Ga", "Ga", "Co", "Co", "Co", "Co"], "cartesian_positions_angstrom": [[-6.894, 1.952, -16.166], [-0.639, 1.954, -16.164], [-6.898, 4.927, -16.174], [-0.639, 4.891, -16.133], [-8.794, 3.438, -15.595], [-8.763, 0.505, -15.621], [-2.509, 0.469, -15.555], [-2.529, 3.407, -15.523], [-10.656, 1.912, -14.969], [-4.38, 1.91, -14.904], [-4.4, 4.963, -14.877], [-10.696, 4.963, -14.896], [-6.275, 3.412, -14.239], [-12.542, 3.381, -14.178], [-0.087, 0.507, -14.182], [-6.33, 0.615, -13.983], [-8.202, 4.923, -13.774], [-1.968, 1.912, -13.628], [-1.986, 4.87, -13.635], [-8.262, 1.978, -13.662], [-10.01, 3.458, -13.118], [-4.018, 3.404, -12.987], [-5.838, 4.833, -12.597], [-11.833, 1.927, -12.693], [-5.77, 2.181, -12.46], [-12.123, 4.876, -12.076], [-2.967, 1.998, -11.545], [-9.977, 1.942, -11.494], [-9.261, 5.343, -11.388], [-3.533, 5.445, -11.366], [-6.237, 2.979, -9.802], [-0.021, 4.404, -9.521], [-2.104, 2.914, -9.315], [-8.341, 4.412, -9.26], [-4.164, 4.399, -9.176], [-10.447, 2.958, -9.173], [-6.269, 1.617, -7.447], [-0.019, 5.842, -7.356], [-2.076, 1.422, -7.275], [-8.256, 0.057, -7.259], [-10.448, 1.383, -7.231], [-4.258, 0.082, -7.238], [-10.436, 2.952, -5.218], [-6.262, 2.952, -5.218], [-2.087, 2.952, -5.218], [0.0, 4.428, -5.218], [-8.349, 4.428, -5.218], [-4.174, 4.428, -5.218], [-8.349, 0.0, -3.131], [-4.174, 0.0, -3.131], [0.0, 0.0, -3.131], [-10.436, 1.476, -3.131], [-6.262, 1.476, -3.131], [-2.087, 1.476, -3.131], [-6.262, 2.952, -1.044], [-2.087, 2.952, -1.044], [-10.436, 2.952, -1.044], [-8.349, 4.428, -1.044], [-4.174, 4.428, -1.044], [0.0, 4.428, -1.044], [-4.174, 0.0, 1.044], [0.0, 0.0, 1.044], [-8.349, 0.0, 1.044], [-6.262, 1.476, 1.044], [-2.087, 1.476, 1.044], [-10.436, 1.476, 1.044], [-2.087, 2.952, 3.131], [-10.436, 2.952, 3.131], [-6.262, 2.952, 3.131], [-4.174, 4.428, 3.131], [0.0, 4.428, 3.131], [-8.349, 4.428, 3.131], [0.0, 0.0, 5.218], [-8.349, 0.0, 5.218], [-4.174, 0.0, 5.218], [-2.087, 1.476, 5.218], [-10.436, 1.476, 5.218], [-6.262, 1.476, 5.218], [-0.01, 4.379, 7.252], [-8.34, 4.421, 7.29], [-10.428, 2.944, 7.308], [-2.11, 2.94, 7.313], [-6.264, 2.94, 7.337], [-4.19, 4.44, 7.322], [-12.52, 5.783, 9.355], [-8.316, 0.009, 9.356], [-10.458, 1.378, 9.338], [-4.249, 0.084, 9.368], [-2.065, 1.403, 9.382], [-6.299, 1.588, 9.524], [-4.199, 4.458, 11.395], [-12.472, 4.232, 11.4], [-2.142, 2.887, 11.424], [-8.435, 4.49, 11.425], [-10.349, 2.755, 11.448], [-6.333, 2.972, 11.787], [-12.196, 5.807, 12.886], [-9.675, 5.383, 13.495], [-3.495, 5.364, 13.599], [-2.712, 2.285, 13.865], [-9.654, 2.33, 13.996], [-6.853, 2.269, 14.472], [-0.71, 5.232, 14.938], [-0.694, 2.293, 15.057], [-7.114, 5.255, 15.07], [-2.709, 3.787, 15.538], [-8.981, 3.768, 15.519], [-8.941, 0.876, 15.535], [-2.712, 0.821, 15.576], [-10.863, 2.297, 16.198], [-4.539, 2.308, 16.202], [-4.59, 5.251, 16.193], [-10.796, 5.262, 16.248], [-6.403, 0.87, 16.808], [-6.413, 3.748, 16.813], [-0.152, 3.805, 16.848], [-0.153, 0.794, 16.855], [-8.298, 2.314, 17.416], [-2.037, 5.248, 17.454], [-2.025, 2.306, 17.472], [-8.319, 5.256, 17.463], [-10.178, 0.848, 18.13], [-3.921, 0.822, 18.097], [-10.18, 3.757, 18.125], [-3.91, 3.783, 18.095], [-12.079, 2.3, 18.736], [-5.808, 2.31, 18.721], [-12.065, 5.254, 18.747], [-5.821, 5.253, 18.698], [-7.689, 0.83, 19.35], [-1.434, 0.821, 19.379], [-7.692, 3.778, 19.365], [-1.431, 3.783, 19.391], [-9.567, 2.304, 20.011], [-3.31, 2.302, 19.987], [-9.576, 5.251, 20.002], [-3.311, 5.256, 19.988], [-5.19, 0.825, 20.595], [-11.456, 0.827, 20.637], [-5.184, 3.784, 20.587], [-11.456, 3.773, 20.641], [-7.074, 2.304, 21.262], [-0.808, 2.3, 21.273], [-7.079, 5.25, 21.256], [-0.806, 5.257, 21.272], [-2.694, 0.83, 21.882], [-8.959, 0.819, 21.908], [-2.712, 3.78, 21.892], [-8.971, 3.78, 21.89], [-4.604, 2.31, 22.491], [-10.84, 2.302, 22.545], [-4.605, 5.255, 22.509], [-10.839, 5.244, 22.551], [-0.2, 0.821, 23.174], [-6.474, 0.811, 23.145], [-0.223, 3.783, 23.16], [-6.49, 3.783, 23.135]]}}], "notes_on_the_results": {"notes": ["the search could add or remove atoms at the chemical potentials given, as if from a reservoir, and the interface energy includes what that gained; had the two crystals been their only source, with pure elements left over, the same cells would give 1.08 J/m², or less if those elements reacted in turn"]}, "run_times": ["structure search with the learned potential PET-MAD, 6 runs (109 to 235 atoms): 515 to 1,057 s each on 16 vCPUs (AMD EPYC, Intel Xeon).", "r²SCAN relaxation in our DFT code, 2 runs (109 to 157 atoms): 955 to 2,189 s each on 16 vCPUs (AMD EPYC).", "a step, with no result: 10,305 s on 16 vCPUs (AMD EPYC).", "r²SCAN relaxation in our DFT code (224 atoms): 1,669 s on 60 vCPUs (Intel Xeon).", "r²SCAN single point in our DFT code, 2 runs (157 to 224 atoms): 471 to 2,629 s each on 60 vCPUs (AMD EPYC, Intel Xeon).", "r²SCAN relaxation in our DFT code, with no result: 9,898 s on 60 vCPUs (Intel Xeon)."]}